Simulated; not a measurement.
{"formula": "CaSnSiO5", "space_group": "C2/c", "property": "a first look at the mean thermal expansion and, from orthorhombic up, each axis's", "method": {"name": "quasi-harmonic phonons in a learned potential, starting from the crystal as relaxed in r²SCAN", "program": "the learned potential PET-MAD", "settings": {"potential": "PET-MAD"}, "run_in": "PET-MAD", "by_quantity": ["bulk modulus: PET-MAD, Reuss's bound at 300 K, on a structure that the potential relaxed and DFT didn't", "Grüneisen parameter: PET-MAD, quasi-harmonic to first order, on a structure that the potential relaxed and DFT didn't, at 300 K", "heat capacity: PET-MAD, quasi-harmonic to first order, at constant pressure, on a structure that the potential relaxed and DFT didn't, at 300 K", "linear thermal expansion: PET-MAD, quasi-harmonic to first order, on a structure that the potential relaxed and DFT didn't, at 300 K; a mean over directions", "mean linear thermal expansion: PET-MAD, quasi-harmonic to first order, on a structure that the potential relaxed and DFT didn't; a mean over directions"], "in_general": "The potential, not DFT, relaxes the crystal, whose phonons are calculated with it pulled and pushed. Grüneisen's relation gives the expansion, at the volume of 0 K. A potential's phonons can change erratically with strain. Which axis expands most is often wrong. The potential gives the forces and stresses. Our own scripts relax the crystal and take its compliance and force constants by finite differences, phonopy interpolates those, and the scripts sum over the modes.", "caveats": ["This first-order formula was chosen here over the full quasi-harmonic one because it matched measured expansions better, and this crystal may have been among those compared."]}, "structure": {"cell": {"a": 6.696, "b": 8.902, "c": 7.172, "beta": 113.5}, "sites": [["Ca", "4e", 0, 0.3369, 0.25], ["Sn", "4a", 0, 0, 0], ["Si", "4e", 0, 0.6813, 0.25], ["O", "4e", 0, 0.0876, 0.25], ["O", "8f", 0.1093, 0.2131, 0.628], ["O", "8f", 0.1752, 0.4334, 0.9123]], "relaxed_in": "r²SCAN", "starting_structure": "a measured one from the Crystallography Open Database"}, "values": {"mean_linear_thermal_expansion_at_300_K_by_a_learned_potential_in_10⁻⁶/K": 6.2, "mean_linear_thermal_expansion_from_300_to_1000_K_by_a_learned_potential_in_10⁻⁶/K": 7.6, "mean_Grüneisen_parameter_at_300_K_by_a_learned_potential": 0.87, "thermal_pressure_coefficient_at_300_K_by_a_learned_potential_in_MPa/K": 2.08, "Reuss_bulk_modulus_at_300_K_by_a_learned_potential_in_GPa": "111.1 (and 116.2 at 0 K without vibrations)", "heat_capacity_at_constant_pressure_at_300_K_by_a_learned_potential_in_J/(K·mol_of_atoms)": 17.9, "thermal_expansion_along_a_at_300_K_by_a_learned_potential_in_10⁻⁶/K": null, "thermal_expansion_along_b_at_300_K_by_a_learned_potential_in_10⁻⁶/K": null, "thermal_expansion_along_c_at_300_K_by_a_learned_potential_in_10⁻⁶/K": null}, "notes_on_the_results": {"notes": ["Thermal expansion, quasi-harmonic to first order, in the learned potential PET-MAD, which learned r²SCAN. The potential itself relaxed the crystal, to 12.26 Å³ per atom, and every value here is for that structure, which DFT didn't relax. The phonons are on a dense mesh, with the crystal pulled and pushed a little. This tool gives the axes only where the symmetry is clearly orthorhombic or higher. It leaves out electrons, spins, defects, melting and other changes of phase, and any anharmonicity beyond the modes' shift with strain.", "At 300 K the mean linear coefficient is 6.2 × 10⁻⁶/K. The mean coefficient is 2.3 at 100 K, 4.8 at 200 K, 7.0 at 400 K, 7.4 at 500 K, 7.9 at 700 K, 8.2 at 1000 K and 8.3 at 1300 K, and averages 7.6 from 300 to 1000 K. The modes and the stiffness are kept as at 0 K, so a real crystal's coefficient usually rises further when hot.", "At 300 K the coefficient is the mean Grüneisen parameter, 0.87, times the heat capacity, 2.39 J/(K cm³), over three times the bulk modulus, 112.6 GPa by Reuss's bound, all at the volume that zero-point motion gives at 0 K. The first two multiply to the thermal pressure coefficient, by which the pressure rises at fixed volume: 2.08 MPa/K.", "The lowest third of the modes, at 159 cm⁻¹ on average and with 40% of their kinetic energy on O, have a Grüneisen parameter of 0.82, and add 2.6 × 10⁻⁶/K to the mean coefficient. For the middle third (355 cm⁻¹, 71% on O) those are 0.98 and 2.5, and for the highest (733 cm⁻¹, 76% on O) 0.77 and 1.0.", "Zero-point motion changes the static crystal's volume by +0.74%, and warming to 300 K by a further +0.30%. That takes the bulk modulus from the static crystal's 116.2 GPa to 111.1. The heat capacity at 300 K is 17.8 J/(K·mol of atoms) at constant volume, and 17.9 at constant pressure."]}, "run_times": {"this_calculation": ["The learned potential PET-MAD, relaxation (16 atoms): 14 s on 4 vCPUs (AMD EPYC).", "The learned potential PET-MAD, relaxation, and quasi-harmonic phonons in supercells (16-atom unit cell): 2.7 min on 4 vCPUs (AMD EPYC).", "Together these used 12 vCPU-minutes."]}}